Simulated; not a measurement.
{"formula": "WMoO6", "space_group": "R3m", "property": "large polarons", "method": {"name": "r²SCAN, by Fröhlich's model and Feynman's solution of it, from the band masses, the Born charges and the vibrations at Γ", "program": "dft", "known_error": "In our tests on six simple semiconductors and halides, the electrons' coupling lay within 20% of the value that follows from measurements in five (listed by Devreese, arXiv:cond-mat/0004497) and was half of it in CuCl (whose measured phonon we took from memory), and holes, edges of d or f bands and compounds of Pb, Bi or Po weren't tested."}, "notes": ["Spin–orbit coupling is left out. Where an edge is made of the levels of W, other than s levels, it can change that carrier's mass severalfold, and the other values change with the mass.", "Masses are in electron masses, at the polar phonons' energy from each band edge, and α is the Fröhlich coupling. The model leaves out short-range forces, which can trap a carrier whatever its α.", "Here k is in the reciprocal vectors of the cell that is given.", "The remaining notes are on the crystal's structure and ground state.", "The gap in r²SCAN is typically 20 to 30% too narrow, by our tests."], "caution": "Some of these results are doubtful; see the notes after them.", "values": {"electron_frohlich_coupling": null, "electron_polaron_binding_meV": null, "electron_polaron_mass_m_e": null, "hole_frohlich_coupling": null, "hole_polaron_binding_meV": null, "hole_polaron_mass_m_e": null, "mean_longitudinal_polar_phonon_meV": null}, "structure": {"cell": {"a": 5.403, "c": 13.37}, "sites": [["W", "3a", 0, 0, 0], ["Mo", "3a", 0, 0, 0.4995], ["O", "9b", 0.1656, 0.8344, 0.6045], ["O", "9b", 0.1663, 0.8337, 0.1048]], "relaxed_in": "r²SCAN", "starting_structure": "a calculated one from the Alexandria database"}, "ground_state": {"method": "r²SCAN", "program": "dft", "energy_above_hull_meV_per_atom": 23, "magnetic_order": "none"}, "notes_on_the_results": {"notes": ["A vibration at Γ is imaginary, at 50i cm⁻¹, so the crystal would distort. That vibration's kinetic energy is 100% O.", "ε∞ is 5.17. What follows is for the undistorted crystal, and leaves out any vibration that stays imaginary with the long wave's own field. By the others, 1/ε∞ − 1/ε₀, as a mean over directions, is 0.134. The longitudinal polar modes that screen most lie between 50 and 121 meV. Of all this, only ε∞ counts as a value.", "Electrons, at a point near k = (0, 0.13, 0.15): the conductivity mass is 1.5, and α uses ⟨√m⟩² = 2.0. Summed over the polar modes, α is 2.29, and with a mean phonon of 95 meV the length √(ħ/2mω) is 4.5 Å. That is only a few atomic spacings, so the model's values are rough, and the carrier may well trap itself and hop. The polaron is bound by 224 meV, and its mass is 2.5. By direction and band, the masses run from about 1.1 to 4.1 or more, so one mass stands for them only roughly. None of these numbers for the electrons counts as a value, since the crystal would distort.", "Holes, at Γ: the conductivity mass is 1.7, and α uses ⟨√m⟩² = 2.7. Summed over the polar modes, α is 2.71, and with a mean phonon of 94 meV the length √(ħ/2mω) is 3.8 Å. That is only a few atomic spacings, so the model's values are rough, and the carrier may well trap itself and hop. The polaron is bound by 265 meV, and its mass is 3.0. By direction and band, the masses run from about 1.9 to 7.9 or more, so one mass stands for them only roughly. At 0.82 Å⁻¹ from this edge the band is still within 0.05 eV of it, where even the heaviest fitted mass would put it 0.33 eV away. So the band is flatter along that way than the model takes it to be, or has another valley there, and these carriers' values are rough. None of these numbers for the holes counts as a value, since the crystal would distort, and since their band is so far from a parabola that the fitted conductivity mass may be far too light.", "The remaining notes are on the crystal's structure and ground state.", "Another structure of this formula, one from our own calculations in space group Pmn2_1, lies 19 meV per atom below the crystal."]}, "run_times": {"this_property": ["r²SCAN DFPT Γ-point phonons, permittivity and Born charges with their ground state (8 atoms, 5×5×5 k-mesh, further k-points of its own for the field's response): 17 s on 16 vCPUs (AMD EPYC).", "r²SCAN single point with band energies, 2 runs (8 atoms, 108 k-points): 10 s (bands at 56 k-points) and 18 s (bands at 197 k-points) on 4 vCPUs (AMD EPYC).", "Together these used 6.4 vCPU-minutes."]}}